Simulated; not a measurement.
{"formula": "C2H12F6N6Zr", "space_group": "P-1", "property": "relaxed structure and formation energy", "method": {"name": "r²SCAN+rVV10", "program": "dft", "known_error": "On molecular and organic crystals with hydrogen in our tests, none with a Hubbard U, it put 14 formation energies 0.1 eV per atom below their measured enthalpies, and made volumes 5% too small, on average. Its competing phases and elements may have used any of our builds. Put on one zero, their energies agreed within 0.13 meV per atom in nine of ten, but about one magnetic run in fifty ended in another state."}, "notes": ["The hull is built from a list of measured and predicted phases of these elements, in the same method. Most of those were relaxed by a learned potential and then loosely by DFT, which in a few left the potential's cell as it was.", "In our tests the cohesive energies of 22 transition metals missed by 0.4 eV per atom on average, and a compound carries its elements' errors in proportion.", "The formation energy leaves out zero-point energy, which matters with so much hydrogen, and in our tests those of compounds rich in N–H bonds lay 0.06 to 0.19 eV per atom below their measured enthalpies.", "The cohesive energy is relative to free atoms, and not to free molecules.", "The groups are judged by their atoms' distances, and leave out bonds to metals.", "A label such as C1 counts that element's sites, in the structure's order.", "Another structure of this formula may hold other molecules, as an isomer does, and then isn't a form of the same compound.", "In a crystal of molecules, the gap in r²SCAN+rVV10 was typically 35 to 45% narrower than by G₀W₀ in our tests."], "caution": "Some of these results are doubtful; see the notes after them.", "structure": {"cell": {"a": 8.028, "b": 8.363, "c": 9.782, "alpha": 103.09, "beta": 108.13, "gamma": 118.72}, "sites": [["Zr", "2i", -0.0072, 0.3427, 0.3322], ["C", "2i", 0.2249, 0.35, 0.9236], ["C", "2i", 0.3376, 0.0413, 0.3418], ["N", "2i", 0.213, 0.9954, 0.4107], ["N", "2i", 0.1894, 0.2127, 0.9791], ["N", "2i", 0.1968, 0.4908, 0.9807], ["N", "2i", 0.2902, 0.3481, 0.8139], ["N", "2i", 0.3891, 0.9183, 0.2919], ["N", "2i", 0.4031, 0.2065, 0.3174], ["H", "2i", 0.1792, 0.0934, 0.4489], ["H", "2i", 0.1781, 0.8823, 0.4442], ["H", "2i", 0.1145, 0.2025, 0.0467], ["H", "2i", 0.1906, 0.0934, 0.9291], ["H", "2i", 0.1841, 0.5082, 0.0821], ["H", "2i", 0.2724, 0.2196, 0.7552], ["H", "2i", 0.2952, 0.4397, 0.761], ["H", "2i", 0.2503, 0.6095, 0.9535], ["H", "2i", 0.3384, 0.7923, 0.3111], ["H", "2i", 0.4841, 0.029, 0.7303], ["H", "2i", 0.4021, 0.3172, 0.3842], ["H", "2i", 0.4891, 0.7516, 0.7242], ["F", "2i", -0.0876, 0.1782, 0.107], ["F", "2i", 0.1004, 0.6445, 0.4784], ["F", "2i", 0.1961, 0.9534, 0.7026], ["F", "2i", 0.233, 0.5396, 0.2973], ["F", "2i", 0.2825, 0.6794, 0.7819], ["F", "2i", 0.2327, 0.3544, 0.4937]], "relaxed_in": "r²SCAN+rVV10", "before_relaxation": {"source": "a calculated one from the Materials Project", "space_group": "P-1", "cell": {"a": 8.291, "b": 8.392, "c": 10.062, "alpha": 100.47, "beta": 102.47, "gamma": 115.66}, "sites": [["Zr", "2i", 0.0205, 0.3573, 0.3453], ["C", "2i", 0.2355, 0.3246, 0.9136], ["C", "2i", 0.3729, 0.0363, 0.3423], ["N", "2i", 0.2047, 0.9597, 0.3626], ["N", "2i", 0.2219, 0.1911, 0.9734], ["N", "2i", 0.2419, 0.4777, 0.9872], ["N", "2i", 0.2529, 0.3076, 0.7826], ["N", "2i", 0.4499, 0.9288, 0.3112], ["N", "2i", 0.4577, 0.2147, 0.3474], ["H", "2i", 0.1446, 0.0396, 0.3841], ["H", "2i", 0.154, 0.836, 0.3837], ["H", "2i", 0.1725, 0.1899, 0.0586], ["H", "2i", 0.1868, 0.0641, 0.9095], ["H", "2i", 0.2198, 0.488, 0.0842], ["H", "2i", 0.2223, 0.179, 0.724], ["H", "2i", 0.2472, 0.3995, 0.7312], ["H", "2i", 0.2506, 0.5768, 0.9399], ["H", "2i", 0.3745, 0.7914, 0.3037], ["H", "2i", 0.4098, 0.0149, 0.6814], ["H", "2i", 0.4152, 0.303, 0.3911], ["H", "2i", 0.42, 0.7324, 0.6768], ["F", "2i", 0.0392, 0.201, 0.174], ["F", "2i", 0.0895, 0.6376, 0.4724], ["F", "2i", 0.148, 0.9215, 0.6646], ["F", "2i", 0.1885, 0.5512, 0.263], ["F", "2i", 0.2252, 0.6531, 0.7645], ["F", "2i", 0.2462, 0.37, 0.4849]]}}, "values": {"formation_energy_eV_per_atom": -1.284, "energy_above_hull_meV_per_atom": 0, "cohesive_energy_eV_per_atom": 4.38, "band_gap_eV": 5.41, "gap_is_direct": false, "least_direct_gap_eV": 5.43, "density_g_per_cm3": 2.21, "volume_Å3_per_atom": 9.05, "magnetic_order": "none", "covalent_groups_of_non_metals_per_formula_unit": {"CH6N3": 2}, "dimensions_of_bonding": 0, "is_polar": false, "nearest_neighbours_Å": {"N–H": 1.01, "C–N": 1.33, "H–F": 1.79, "Zr–F": 2.01}, "neighbours": {"Zr": "7 F at 2.01 to 2.20 Å", "C1 and C2": "3 N at 1.33 to 1.34 Å", "N1, N2, N3, N4, N5 and N6": "2 H at 1.01 to 1.02 Å (117 to 120° apart) and 1 C at 1.33 to 1.34 Å", "H1, H2, H3, H4, H5, H6, H8, H9, H10 and H12": "1 N at 1.01 to 1.02 Å, facing 1 F at 1.79 to 1.99 Å (N–H···F 142 to 174°)", "H7 and H11": "1 N at 1.01 Å, facing 1 F at 2.02 to 2.06 Å (N–H···F 141 to 142°)", "F1, F3, F4, F5 and F6": "1 H at 1.79 to 1.92 Å (bonded to another atom) and 1 Zr at 2.01 to 2.06 Å", "F2": "1 H at 1.92 Å (bonded to another atom) and 2 Zr at 2.16 and 2.20 Å (Zr–F–Zr 113°)"}, "shortest_distances_of_other_pairs_Å": {"Zr–Zr": 3.64}, "lowest_mixture_of_other_formulas": [{"formula": "(NH4)2ZrF6", "space_group": "P-3m1", "share_of_atoms": 0.63, "formation_energy_eV_per_atom": -1.899, "structure_is_from": "OQMD"}, {"formula": "C3H6N6", "space_group": "P2_1/c", "share_of_atoms": 0.37, "formation_energy_eV_per_atom": -0.23}], "energy_above_that_mixture_meV_per_atom": -3}, "notes_on_the_results": {"notes": ["DFT reaches this structure both by itself and after a learned potential has taken the relaxation's first steps. No distortion of lower symmetry was looked for, except any that an order of spins or orbitals brings, so the crystal may be unstable against one.", "The crystal's relaxation moved far from the starting structure.", "Through its 7 F, Zr shares an edge with 1 Zr. Through its 3 N, each C shares no corner.", "The strongest bonds, judged by their lengths, form separate Zr₂F₁₂ and CH₆N₃ groups, and the shortest contact between those is H–F at 1.79 Å. Between atoms other than H it is N–F at 2.80 Å.", "The formation energy is relative to ω-Zr (lower in r²SCAN+rVV10 than its usual form), graphite, N₂ molecules, H₂ molecules and F₂ molecules.", "Another structure of this formula, one from the Materials Project in space group P-1 too, lies 2 meV per atom above the crystal, which counts as a tie, and its volume is about 8% larger.", "No moments survive from a start with parallel spins.", "The band gap is indirect, from the zone-boundary point k = (−0.5, 0.5, 0.5) to Γ. The least direct gap lies at the zone-boundary point k = (−0.5, 0.5, 0.5). Here k is in the reciprocal axes of the conventional cell."]}, "run_times": {"relaxation_and_ground_state": ["The learned potential PET-MAD, first guess at the structure, which DFT may not use (54 atoms): 21 s on 4 vCPUs (Intel Xeon).", "r²SCAN+rVV10 single point, 2 runs (54 atoms, 18 k-points, spin-polarised): 13 to 19 s each on 16 vCPUs.", "r²SCAN+rVV10 relaxation, 5 runs (54 atoms): from 7 s (18 k-points, 2 steps) to 51 s (18 k-points, 15 steps) on 16 vCPUs, summing to 2.2 min.", "r²SCAN+rVV10 single point with band energies, 3 runs (54 atoms, 3×3×3 k-mesh): from 9 s (bands at 15 k-points) to 23 s (bands at 107 k-points) on 16 vCPUs, summing to 54 s.", "Together these used 60 vCPU-minutes."]}}